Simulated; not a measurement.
{"formula": "C7H12ClO6P", "space_group": "P-1", "property": "effective masses", "method": {"name": "r²SCAN+rVV10 without spin–orbit coupling or phonons, as the bare bands' conductivity masses, averaged over each edge's carriers at 300 K", "program": "The DFT code and BoltzTraP2 26.3.1"}, "notes": ["A carrier's mass is the harmonic mean over directions.", "The distance to the next band is the least at one k-point, among the states within 0.1 eV of the edge.", "A density-of-states mass gives the effective density of states at 300 K, and can lie under the conductivity mass where a band isn't parabolic.", "Values are capped at 50 mₑ. A heavier mass is only rough, and the interpolation's noise can make it far too light.", "Coordinates of k are in the reciprocal axes of the conventional cell.", "The remaining notes are on the crystal's structure and ground state.", "In a crystal of molecules, the gap in r²SCAN+rVV10 was typically 35 to 45% narrower than by G₀W₀ in our tests."], "structure": {"cell": {"a": 7.374, "b": 8.39, "c": 8.836, "alpha": 71.25, "beta": 80.5, "gamma": 70.86}, "sites": [["C", "2i", 0.073, 0.1861, 0.0514], ["C", "2i", 0.1516, 0.9836, 0.2978], ["C", "2i", 0.1487, 0.6862, 0.3542], ["C", "2i", 0.1891, 0.1201, 0.3295], ["C", "2i", 0.2574, 0.1073, 0.4782], ["C", "2i", 0.3501, 0.3708, 0.0743], ["C", "2i", 0.3623, 0.2657, 0.6086], ["H", "2i", 0.0355, 0.7342, 0.2721], ["H", "2i", 0.0766, 0.757, 0.9791], ["H", "2i", 0.1676, 0.1765, 0.9441], ["H", "2i", 0.1111, 0.5973, 0.4659], ["H", "2i", 0.2859, 0.6218, 0.3005], ["H", "2i", 0.2425, 0.5832, 0.7261], ["H", "2i", 0.2416, 0.3192, 0.6854], ["H", "2i", 0.316, 0.4843, 0.9689], ["H", "2i", 0.33, 0.7379, 0.6558], ["H", "2i", 0.4502, 0.3548, 0.5633], ["H", "2i", 0.4115, 0.4004, 0.163], ["H", "2i", 0.4452, 0.1347, 0.674], ["P", "2i", 0.1352, 0.309, 0.1647], ["O", "2i", 0.0178, 0.5295, 0.8122], ["O", "2i", 0.0939, 0.0081, 0.1554], ["O", "2i", 0.1711, 0.8294, 0.4003], ["O", "2i", 0.2835, 0.9809, 0.5979], ["O", "2i", 0.2898, 0.259, 0.4697], ["O", "2i", 0.3642, 0.611, 0.7049], ["Cl", "2i", 0.4689, 0.8016, 0.9886]], "relaxed_in": "r²SCAN+rVV10", "starting_structure": "a measured one from the Crystallography Open Database"}, "values": {"electron_mass_mₑ": 11, "electron_masses_by_direction_mₑ": {"at 6° from a": 5.2, "at 13° from the normal to the ac plane": 16, "at 5° from the normal to the ab plane": 42}, "electron_density_of_states_mass_mₑ": 7.4, "effective_density_of_conduction_states_at_300_K_per_cm3": 5e+20, "conduction_bottom_at": "zone-boundary point k = (0.5, 0, 0)", "distance_to_the_next_conduction_band_eV": 0.25, "hole_mass_mₑ": 23, "hole_masses_by_direction_mₑ": {"at 28° from [11−1]": 11, "at 13° from [1−1−1]": 33, "at 26° from [101]": "over 50"}, "hole_density_of_states_mass_mₑ": 14, "effective_density_of_valence_states_at_300_K_per_cm3": 1.3e+21, "valence_top_at": "zone-boundary point k = (0.5, 0.5, 0)", "distance_to_the_next_valence_band_eV": 0.05}, "ground_state": {"method": "r²SCAN+rVV10", "program": "dft", "energy_above_hull_meV_per_atom": 276, "magnetic_order": "none"}, "notes_on_the_results": {"notes": ["Holes, whose edge lies at the zone-boundary point k = (0.5, 0.5, 0): 11.4 mₑ at 28° from [11−1], 32.7 at 13° from [1−1−1] and 76 at 26° from [101], with a harmonic mean of 22.8. Their density-of-states mass, with all bands and valleys, is 14.0 mₑ. At the edge's own wavevector, the next band lies 0.25 eV lower. Among the states within 0.1 eV of the edge, that vertical distance falls to about 0.05 eV.", "The remaining notes are on the crystal's structure and ground state.", "Its volume ends 9% smaller than in the measured structure from which it began. The calculation leaves out thermal and zero-point expansion."], "on_the_method": {"known_error": "We have no test on crystals of molecules or on bands as narrow as its electrons' and holes', whose masses depend strongly on the functional, and whose real carriers often hop as small polarons."}}, "run_times": {"this_property": ["r²SCAN+rVV10 single point with band energies, 5 runs (54 atoms, 3×3×3 k-mesh): from 13 s (bands at 62 k-points) to 88 s (bands at 320 k-points) on 16 vCPUs, summing to 2.9 min.", "BoltzTraP2, band interpolation and Boltzmann transport (54 atoms, 4 bands, 285 irreducible k-points): 4 s on 4 vCPUs (AMD EPYC).", "Together these used 46 vCPU-minutes."]}}